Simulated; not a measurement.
{"formula": "TlPuV2O8", "space_group": "C2/m", "property": "Bader charges", "method": {"name": "r²SCAN+U (U = 1 eV on Pu and 1 eV on V), with Bader's analysis of the density", "program": "our DFT code", "known_error": "In our tests on over 100 crystals, our DFT code's and VASP's mean charges of an element differed by 0.01 e in the median, and by about 0.3 e at most, in perchlorates, where our DFT code's match a calculation with all the electrons."}, "notes": ["Sites are numbered by element in the order of the structure's list, and are given only where an element's atoms differ by 0.05 e or more.", "A Bader charge is not an oxidation state: in a salt it's usually smaller, and in an alloy it also counts how the atoms share the space.", "Our own script averages the atoms' charges, and gives any maximum of the density on a bond between two like atoms of a non-metal or metalloid to those atoms.", "The values leave out spin–orbit coupling.", "The remaining notes are on the crystal's structure and ground state.", "r²SCAN+U can choose the wrong magnetic order, or give one to a crystal that really has none."], "caution": "The crystal's structure or ground state is in some doubt; see the notes after the results.", "values": {"mean_charges_e": {"Tl": 0.89, "Pu": 2.75, "V": 2.28, "O": -1.02}, "charges_of_unlike_sites_e": {"O1": -1.04, "O2": -0.88, "O3": -1.09}, "mean_basin_volumes_Å3": {"Tl": 31.2, "Pu": 14.8, "V": 7.8, "O": 18.0}}, "structure": {"cell": {"a": 9.169, "b": 5.872, "c": 8.04, "beta": 92.76}, "sites": [["Tl", "2a", 0, 0, 0], ["Pu", "2c", 0, 0, 0.5], ["V", "4i", 0.3679, 0, 0.7134], ["O", "4i", 0.227, 0, 0.562], ["O", "4i", 0.3073, 0, 0.8985], ["O", "8j", 0.0276, 0.252, 0.313]], "relaxed_in": "r²SCAN+U (U = 1 eV on Pu and 1 eV on V)", "starting_structure": "a calculated one from the Alexandria database"}, "ground_state": {"method": "r²SCAN+U", "program": "our DFT code", "energy_above_hull_meV_per_atom": 67, "magnetic_order": "ferromagnetic", "kind_of_order_is_decided_in_this_method": false}, "notes_on_the_results": {"notes": ["The basins leave out 5% of the cell, where the density is under 0.001 electrons per bohr³.", "The remaining notes are on the crystal's structure and ground state.", "The ground state's moments on plutonium are the spins alone, without the orbital moments that spin–orbit coupling brings. The real moments on plutonium, and their order, may be quite different, or they may vanish.", "The magnetic order is undecided, since the lowest states are too close to rank with confidence."]}, "run_times": {"this_property": ["Our DFT code, r²SCAN+U single point with Bader charges (12 atoms, 196 k-points, spin-polarised): 38 s on 16 vCPUs (Intel Xeon)."]}}